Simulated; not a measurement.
{"material": "amorphous Hf₆₁Zr₃₂Y₇ oxide", "family": "amorphous high-κ oxides", "design": {"base": "Hf", "second": "Zr", "second_percent": 32, "third": "Y", "third_percent": 7, "fourth": null, "fourth_percent": 0, "nitrogen": 0}, "nominal_atomic_percent": {"Hf": 20.57, "O": 66.27, "Y": 2.36, "Zr": 10.79}, "method": "One cell of this glass, which learned potentials quenched from the melt and DFT then relaxed. One cell's values scatter about the glass's. Springs kept the hot anions from pairing. So fast a quench leaves more disorder than a real glass has, and the composition may really crystallise or unmix. VASP then calculated the cells in r²SCAN+rVV10 at one k-point, without spin. A cell counts as relaxed if no force is over 0.15 eV/Å. A learned potential proposes how the ions follow a strain or a field, and directions in which it slides are pinned. That can leave one cell's modulus a fifth too high. The moduli are Voigt's averages, an upper bound. Neighbours are counted within 1.32 times the cation's usual distance to its three nearest anions, and their means are over the cations. The mean bond length averages each kind of bond's median. The formation energy is from the elements' crystals and molecules, whose runs had their own cutoff and k-meshes, with no correction. The electrons' responses are plain r²SCAN's. The spectrum is of independent electrons on a finer mesh, with the empty bands raised by HSE06's shift. Tauc's line is fitted where α is 30,000 to 200,000 per cm, and no gap is given where it ends well below the cells' lowest transitions. The index is at 633 nm, from ε∞ in a finite field, with that spectrum's dispersion.", "check_against_measurements": {"summary": "Against measurements on dense films and bulk glasses of oxides and oxynitrides, this method's mean error, and its root-mean-square error in a change, were: density 1% low and 5% (45 cases); Young's modulus 18% low and 21% (29 cases); index 1% high and 3% (34 cases); dielectric constant κ 3% low and 37% (76 cases); Tauc gap 13% low and 23% (31 cases, and 1 with no value). Over amorphous materials of all sorts, they were 1% high and 2% for 50 bond lengths, and 1% high and 13% for 53 coordination numbers. No formation energy or thermal conductivity was compared.", "properties": {"density": {"bar": "met", "least_change_taken_as_resolved": "12%"}, "Young's modulus": {"bar": "missed, with an error in a change of 21% (23% among films), against a bar of 11% and 64% for predicting no change", "least_change_taken_as_resolved": "26%"}, "refractive index": {"bar": "missed, with an error in a change of 4.1% among films, against a bar of 3.5% and 19% for predicting no change", "least_change_taken_as_resolved": "7%"}, "dielectric constant κ": {"bar": "missed, with an error in a change of 37% (45% among films), against a bar of 15% and 90% for predicting no change", "least_change_taken_as_resolved": "57%"}, "Tauc gap": {"bar": "missed, with an error in a change of 23%, against a bar of 9% and 39% for predicting no change", "least_change_taken_as_resolved": "26%"}, "mean bond length": {"bar": "missed, with an error in a change of 2.7% among films, against a bar of 2% and 22% for predicting no change", "least_change_taken_as_resolved": "4%"}, "mean coordination number": {"bar": "missed, with an error in a change of 13% (15% among films), against a bar of 10% and 69% for predicting no change", "least_change_taken_as_resolved": "17%"}}}, "known_limit": "In the comparison with measurements, five of nine films with much La or Zr had a calculated κ of 1.6 to 1.8 times the measured one, though two of LaLuO₃ had a third too little. So a rise in κ that comes from adding either may not be real.", "atoms_in_the_cell": {"Hf": 21, "O": 67, "Y": 2, "Zr": 11}, "density_g_per_cm3": 8.456, "youngs_modulus_gpa": 164.285, "mean_coordination": 6.912, "mean_bond_length_angstrom": 2.153, "formation_energy_ev_per_atom": -3.734, "bulk_modulus_gpa": 175.56, "shear_modulus_gpa": 61.116, "failures": [], "structure_from_the_learned_potential": {"cubic_cell_side_angstrom": 10.584, "positions_angstrom": {"Hf": [[0.797, 3.663, 9.673], [4.597, 1.349, 0.868], [6.015, 2.605, 7.623], [6.796, 10.237, 2.562], [5.489, 7.049, 5.289], [0.679, 8.548, 1.907], [4.832, 7.969, 0.737], [4.406, 4.405, 9.992], [10.574, 7.022, 4.949], [2.896, 6.612, 3.428], [9.679, 8.29, 7.871], [4.701, 2.014, 4.462], [7.961, 4.033, 4.484], [2.371, 2.92, 2.133], [9.83, 1.788, 7.33], [4.375, 10.308, 8.64], [6.74, 10.231, 6.021], [5.207, 4.755, 2.803], [7.946, 7.21, 3.134], [8.131, 7.243, 0.065], [3.352, 4.838, 6.705]], "O": [[2.396, 4.837, 8.744], [1.072, 1.931, 8.49], [0.924, 6.652, 2.975], [6.199, 6.903, 10.086], [7.2, 4.003, 6.448], [10.003, 3.827, 8.197], [9.577, 3.732, 0.342], [3.349, 0.441, 5.234], [8.033, 1.934, 8.159], [0.283, 1.423, 3.464], [4.883, 4.401, 8.073], [5.524, 0.076, 4.052], [9.903, 10.499, 8.325], [0.933, 2.171, 0.63], [6.861, 8.478, 4.469], [4.229, 3.061, 6.128], [1.722, 3.596, 6.419], [1.104, 7.535, 8.06], [7.356, 4.376, 9.247], [5.077, 9.065, 6.809], [2.647, 2.699, 4.168], [4.075, 6.776, 7.034], [6.19, 3.362, 3.939], [7.112, 8.382, 1.636], [2.851, 8.21, 2.014], [9.43, 6.54, 6.506], [0.674, 3.9, 2.837], [5.788, 4.383, 0.935], [1.239, 8.459, 10.555], [3.821, 8.156, 4.581], [9.653, 7.317, 1.464], [5.985, 9.474, 9.828], [8.843, 8.943, 9.885], [6.775, 5.817, 4.115], [0.885, 5.461, 0.225], [1.872, 6.414, 5.376], [4.465, 2.723, 2.459], [3.389, 0.232, 10.276], [8.992, 6.603, 8.971], [6.213, 0.436, 7.931], [8.49, 1.307, 0.126], [6.487, 1.302, 1.566], [0.141, 8.798, 6.041], [8.69, 0.286, 5.887], [0.059, 10.354, 1.303], [9.524, 8.388, 3.769], [6.225, 1.585, 5.832], [5.743, 2.387, 9.899], [7.963, 5.677, 1.522], [7.677, 8.938, 7.537], [4.081, 1.669, 8.089], [8.599, 3.239, 2.632], [9.468, 3.182, 5.606], [3.85, 8.236, 9.28], [2.932, 0.888, 2.203], [2.468, 10.247, 7.773], [3.768, 6.188, 0.093], [1.385, 9.417, 3.743], [3.171, 4.866, 2.45], [4.261, 5.461, 4.757], [9.291, 5.658, 3.896], [4.853, 9.813, 1.728], [4.991, 6.815, 2.471], [3.234, 3.028, 0.208], [8.621, 0.253, 3.087], [0.646, 1.158, 5.896], [6.655, 6.548, 6.881]], "Y": [[1.174, 0.11, 9.911], [2.545, 8.445, 6.533]], "Zr": [[5.764, 7.665, 8.233], [10.134, 10.366, 4.539], [10.029, 5.189, 1.812], [9.769, 1.651, 1.734], [8.447, 5.034, 7.678], [2.567, 1.595, 6.789], [3.387, 9.887, 3.37], [7.827, 0.019, 9.206], [2.056, 6.839, 9.689], [0.718, 3.011, 4.7], [7.465, 3.287, 0.314]]}}, "structure_relaxed_by_dft": {"cubic_cell_side_angstrom": 10.563, "positions_angstrom": {"Hf": [[0.818, 3.646, 9.661], [4.597, 1.36, 0.865], [6.006, 2.616, 7.616], [6.773, 10.199, 2.557], [5.488, 7.03, 5.243], [0.664, 8.526, 1.906], [4.825, 7.961, 0.727], [4.405, 4.408, 9.966], [10.55, 7.007, 4.936], [2.887, 6.595, 3.409], [9.663, 8.275, 7.855], [4.679, 1.999, 4.454], [7.933, 4.014, 4.467], [2.357, 2.905, 2.129], [9.808, 1.784, 7.327], [4.381, 10.29, 8.626], [6.72, 10.215, 6.01], [5.183, 4.74, 2.796], [7.941, 7.192, 3.101], [8.113, 7.203, 0.039], [3.347, 4.838, 6.675]], "O": [[2.407, 4.836, 8.728], [1.082, 1.918, 8.481], [0.911, 6.63, 2.96], [6.182, 6.89, 10.037], [7.167, 3.999, 6.427], [10.001, 3.816, 8.197], [9.583, 3.703, 0.352], [3.32, 0.421, 5.233], [8.019, 1.947, 8.153], [0.284, 1.42, 3.469], [4.885, 4.417, 8.045], [5.506, 0.074, 4.055], [9.879, 10.477, 8.315], [0.945, 2.15, 0.631], [6.858, 8.47, 4.432], [4.207, 3.055, 6.121], [1.711, 3.603, 6.419], [1.109, 7.547, 8.035], [7.363, 4.378, 9.234], [5.056, 9.073, 6.8], [2.645, 2.701, 4.174], [4.068, 6.782, 6.999], [6.15, 3.357, 3.955], [7.084, 8.345, 1.612], [2.837, 8.194, 2.006], [9.415, 6.521, 6.488], [0.654, 3.872, 2.831], [5.775, 4.391, 0.933], [1.223, 8.426, 10.538], [3.825, 8.135, 4.564], [9.605, 7.303, 1.469], [5.97, 9.48, 9.838], [8.833, 8.909, 9.864], [6.761, 5.793, 4.065], [0.887, 5.449, 0.225], [1.872, 6.398, 5.357], [4.455, 2.724, 2.451], [3.388, 0.235, 10.269], [9.007, 6.577, 8.943], [6.217, 0.443, 7.921], [8.464, 1.298, 0.142], [6.469, 1.302, 1.584], [0.133, 8.789, 6.026], [8.667, 0.299, 5.885], [0.065, 10.332, 1.312], [9.516, 8.371, 3.746], [6.198, 1.582, 5.831], [5.729, 2.408, 9.887], [7.959, 5.631, 1.482], [7.649, 8.907, 7.521], [4.085, 1.669, 8.085], [8.541, 3.216, 2.626], [9.444, 3.194, 5.615], [3.852, 8.22, 9.276], [2.94, 0.894, 2.222], [2.464, 10.227, 7.778], [3.762, 6.178, 0.108], [1.38, 9.378, 3.75], [3.147, 4.853, 2.441], [4.254, 5.443, 4.739], [9.268, 5.642, 3.887], [4.844, 9.783, 1.738], [4.968, 6.804, 2.477], [3.223, 3.037, 0.208], [8.6, 0.238, 3.074], [0.642, 1.167, 5.891], [6.642, 6.53, 6.831]], "Y": [[1.185, 0.092, 9.891], [2.537, 8.46, 6.489]], "Zr": [[5.748, 7.638, 8.188], [10.11, 10.346, 4.532], [10.03, 5.185, 1.802], [9.753, 1.645, 1.739], [8.445, 5.011, 7.65], [2.56, 1.595, 6.788], [3.381, 9.858, 3.366], [7.817, 0.019, 9.205], [2.063, 6.825, 9.659], [0.718, 3.019, 4.709], [7.468, 3.304, 0.342]]}}, "run_times": ["melt and quench on the learned potential PET-MAD-S 1.6 (with VASP's single points, to correct its pressure), 6 runs (98 to 101 atoms): 6,397 to 8,954 s each on 4 vCPUs (AMD EPYC).", "r²SCAN+rVV10 relaxation in VASP, 6 runs (98 to 101 atoms): 399 to 617 s each on 16 vCPUs (AMD EPYC, Intel Xeon).", "r²SCAN response to a field in VASP, 4 runs (98 to 101 atoms): 1,091 to 4,182 s each on 16 vCPUs (AMD EPYC, Intel Xeon).", "r²SCAN+rVV10 force constants in VASP, 4 runs (98 to 101 atoms): 590 to 903 s each on 16 vCPUs (AMD EPYC, Intel Xeon).", "r²SCAN+rVV10 elastic constants in VASP, with no result: 2,043 s on 16 vCPUs (Intel Xeon).", "HSE06 levels in VASP, 4 runs (98 to 101 atoms): 260 to 402 s each on 16 vCPUs (AMD EPYC).", "r²SCAN optical spectrum in VASP, 4 runs (98 to 101 atoms): 537 to 1,950 s each on 16 vCPUs (AMD EPYC, Intel Xeon).", "r²SCAN+rVV10 elastic constants in VASP, 5 runs (98 to 101 atoms): 736 to 2,850 s each on 16 vCPUs (AMD EPYC, Intel Xeon)."]}